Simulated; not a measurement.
{"formula": "Mn4AlSnC2", "space_group": "P-6m2", "property": "electric field gradients and quadrupole couplings", "method": {"name": "r²SCAN", "program": "dft", "known_error": "In our tests on 74 crystals, none a known magnet or with a U, 83 quadrupole couplings lay typically 10% from the measured ones, but small ones can be far off, and in four salts with nearly degenerate d orbitals Fe's Mössbauer splittings were mostly 1.6 to 3 times too large."}, "notes": ["The gradients are for atoms at rest. Vzz is the tensor's principal value of largest size. A coupling is the size of eQVzz/h, for the isotope's tabulated quadrupole moment Q (Stone, IAEA, INDC(NDS)-0833, 2021). A site's number counts its element's sites in the structure's order.", "Spin–orbit coupling is left out, which can move the gradients at and beside Sn. In our tests it moved some heavy elements' by next to nothing, and Bi's in Bi₂Se₃ by over half.", "The gradients are those of the magnetic state, whose order, uneven filling of the orbitals or slight distortion can give a site a gradient or an asymmetry that the structure's symmetry forbids. Where it makes a site's atoms differ, the largest is given. An NQR line leaves out the hyperfine field of that order, which would split it.", "The remaining notes are on the crystal's structure and ground state.", "r²SCAN puts grey tin, the reference for Sn, about 0.1 eV per atom too far below white tin, the metal (against the real difference in Mehl et al., arXiv:2010.07168). So a metal's formation energy can be about 0.1 eV too high for each Sn atom, as our fit to measured intermetallics also finds, with a wide scatter. That changes its energy above the hull only where elemental Sn is a competing phase.", "r²SCAN can give a metal moments that are too large, or that the real one lacks, and can choose the wrong order."], "caution": "Some of these results are doubtful; see the notes after them.", "values": {"sites": {"Mn1": {"Vzz_1e21_V_per_m2": 0.39, "asymmetry": 0.0, "isotope": "55Mn", "quadrupole_coupling_size_MHz": 3.12, "highest_NQR_line_MHz": 0.936}, "Mn2": {"Vzz_1e21_V_per_m2": -1.02, "asymmetry": 0.0, "isotope": "55Mn", "quadrupole_coupling_size_MHz": 8.1, "highest_NQR_line_MHz": 2.43}, "Al": {"Vzz_1e21_V_per_m2": -2.8, "asymmetry": 0.0, "Vzz_axis": "along c", "isotope": "27Al", "quadrupole_coupling_size_MHz": 9.92, "highest_NQR_line_MHz": 2.98}, "Sn": {"Vzz_1e21_V_per_m2": -14.9, "asymmetry": 0.0}, "C": {"Vzz_1e21_V_per_m2": 0.45, "asymmetry": 0.0}}}, "structure": {"cell": {"a": 2.978, "c": 12.902}, "sites": [["Mn", "2g", 0, 0, 0.32], ["Mn", "2h", "1/3", "2/3", 0.1614], ["Al", "1a", 0, 0, 0], ["Sn", "1d", "1/3", "2/3", 0.5], ["C", "2i", "2/3", "1/3", 0.2403]], "relaxed_in": "r²SCAN", "starting_structure": "a calculated one from the Open Quantum Materials Database"}, "ground_state": {"method": "r²SCAN", "program": "dft", "energy_above_hull_meV_per_atom": 105, "magnetic_order": "antiferromagnetic"}, "notes_on_the_results": {"notes": ["By Löwdin's projections, Al's p orbital along the axis of Vzz holds 0.98 electrons, and the two across it 0.73 each on average. These counts move charge from anions to cations, so they compare only between sites with like neighbours, and to about 0.03 electron. In our tests such counts followed large changes of a gradient, but not always those of about 10%.", "At Mn1, Mn2, Sn and C, a coarser mesh of k-points may change the gradient by up to a quarter, or by 0.04 × 10²¹ V/m² where it is small."]}, "run_times": {"this_property": ["r²SCAN single point with electric field gradients, 2 runs (16 atoms, spin-polarised): 25 s (578 k-points) and 37 s (1,323 k-points) on 16 vCPUs (Intel Xeon).", "r²SCAN single point (16 atoms, 578 k-points, spin-polarised): 31 s on 16 vCPUs (Intel Xeon).", "Together these used 25 vCPU-minutes."]}}